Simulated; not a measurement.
{"formula": "Fe3Al", "space_group": "Fm-3m", "property": "the elastic constants, and the bulk, shear and Young's moduli", "method": {"name": "small strains, starting from the crystal as relaxed in LAK", "program": "VASP 6.6.1", "run_in": "LAK", "as_run": ["VASP strained the relaxed crystal, in LAK."], "in_general": "The cell is strained slightly along each independent direction, its atoms are relaxed, and the elastic constants are read from the stresses, in the ground state's own method and magnetic order. The moduli are Hill's means for a dense polycrystal at 0 K. They say how a perfect crystal gives at first, and nothing of when it yields or breaks. Our DFT code, VASP or ABINIT gives the forces and stresses, and our own scripts fit the constants to them. Outside our DFT code they also relax the atoms, and they correct VASP's stress for its cutoff."}, "notes": ["VASP strained the relaxed crystal, in LAK."], "caution": "Some of these results are doubtful; see the notes after them.", "structure": {"cell": {"a": 5.914}, "sites": [["Fe", "4a", 0, 0, 0], ["Fe", "8c", 0.25, 0.25, 0.25], ["Al", "4b", 0.5, 0.5, 0.5]], "relaxed_in": "LAK", "starting_structure": "a calculated one from the Materials Project"}, "values": {"bulk_modulus_in_GPa": null, "shear_modulus_in_GPa": null, "Young's_modulus_in_GPa": null}, "notes_on_the_results": {"notes": ["Stiffness: no reliable result. A strained cell lies 2.9 meV per atom lower than it would if its stress were linear in the strain, so the stresses give no reliable elastic constants. That can happen where a strain lets an open shell's orbitals or spins settle into another state, or where the crystal is near an instability.", "A linear fit to the stresses all the same gives, in GPa, C₁₁ = 80.5, C₁₂ = 156, C₄₄ = 78.7 (atoms relaxed under strains of about 2%). By those the crystal would be mechanically unstable. These numbers may be far off, and don't count as results."]}, "run_times": {"this_calculation": ["The learned potential PET-OMat, finite-difference Hessian to precondition DFT's relaxation, 3 runs (4 atoms): 1 to 12 s each on 4 vCPUs (AMD EPYC), summing to 23 s.", "VASP, LAK relaxation in a fixed cell for the elastic constants, 2 runs (4 atoms, 18×18×18 k-mesh, spin-polarised): 12 min (1 step) and 41 min (4 steps) on 32 vCPUs (AMD EPYC).", "VASP, LAK relaxation in a fixed cell for the elastic constants (4 atoms, 18×18×18 k-mesh, spin-polarised, 1 step): 4.4 min on 16 vCPUs (AMD EPYC).", "Together these used 29 vCPU-hours."]}}